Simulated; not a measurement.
{"formula": "CaHfRh2", "space_group": "P4/mmm", "property": "Bader charges", "method": {"name": "r²SCAN, with Bader's analysis of the density", "program": "our DFT code", "known_error": "In our tests on over 100 crystals, our DFT code's and VASP's mean charges of an element differed by 0.01 e in the median, and by about 0.3 e at most, in perchlorates, where our DFT code's match a calculation with all the electrons."}, "notes": ["A Bader charge is not an oxidation state: in a salt it's usually smaller, and in an alloy it also counts how the atoms share the space.", "Our own script averages the atoms' charges, and gives any maximum of the density on a bond between two like atoms of a non-metal or metalloid to those atoms.", "Electrons between the atoms, as in an electride, count as an atom's unless the density has a maximum there.", "The values leave out spin–orbit coupling."], "structure": {"cell": {"a": 3.248, "c": 7.035}, "sites": [["Ca", "1a", 0, 0, 0], ["Hf", "1b", 0, 0, 0.5], ["Rh", "2h", 0.5, 0.5, 0.2861]], "relaxed_in": "r²SCAN", "starting_structure": "a calculated one from the Open Quantum Materials Database"}, "values": {"mean_charges_e": {"Ca": 1.28, "Hf": 1.68, "Rh": -1.48}, "mean_basin_volumes_Å3": {"Ca": 13.1, "Hf": 12.9, "Rh": 24.1}}, "ground_state": {"method": "r²SCAN", "program": "our DFT code", "energy_above_hull_meV_per_atom": 0, "magnetic_order": "none"}, "run_times": {"this_property": ["Our DFT code, r²SCAN single point with Bader charges (4 atoms, 2,800 k-points): 21 s on 4 vCPUs (AMD EPYC)."]}}